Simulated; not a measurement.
{"material": "amorphous Al₂O₃ on Ga₂AsP", "family": "amorphous insulators on silicon, germanium and other cubic channels", "design": {"channel": "Ga2AsP", "host": "Al", "guest": "Al", "share": 0.3, "nitrogen": 0}, "what": "one periodic stack of amorphous Al₂O₃ and Ga₂AsP(001), with two interfaces", "formula": "Al60Ga48As20O102P20", "method": "A stack is periodic, with two abrupt interfaces on Ga₂AsP(001), and has no native oxide, interlayer, hydrogen or fixed charge. Both of the channel's faces end in Ga. The insulator has just enough extra anions to take the electrons of the faces' cut bonds. The channel is an unstrained, ordered cell of eight atoms, and not a random alloy. The insulator was melted and quenched between the faces by the learned potential PET-MAD, with every mass set to 25 u, under restraints that keep the channel whole, its back bonds free of anions, the anions apart and the film unpolarised. Then r²SCAN relaxed it for up to about eight steps at one k-point, with the channel's inner planes held, and lined up the two sides by the potentials at their atoms. The insulator's edges are medians over 6 cells of the glass alone, which PET-MAD quenched and r²SCAN relaxed. They are from PBE0 with 1/ε∞ of exact exchange, in one snapshot of PET-MAD's zero-point and 300 K vibrations. The channel's edges are HSE06's at r²SCAN's lattice, with the valence edge raised as spin–orbit coupling raises r²SCAN's. The code is our DFT code, but for the channel's lattice and spin–orbit shift and the glass's ε∞, which are VASP's.", "check_against_measurements": {"summary": "This method failed its check, against internal photoemission from one group on 12 channels and photoemission from seven groups on silicon. Between channels, a change in the insulator's conduction edge over the channel's valence edge was 0.68 eV off (root mean square), where 0.5 was allowed and predicting no change gives 0.70. A change of insulator was 0.69 eV off for electrons, against 0.64, and 0.87 for holes, against 0.92. Without silica, both were about twice as far off as predicting no change. Against internal photoemission, the conduction edges of insulators other than silica lay 0.5 eV too low on silicon, on average, and 0.5 eV too high on germanium. Barriers for holes were 0.7 eV too high on average, and Al₂O₃'s and HfO₂'s on silicon 0.9 to 2.3 eV too high. Nine of the alloy channels weren't compared, SiGe among them. The channel's gap, which the barrier for electrons subtracts, is unchecked, as are the density, the permittivity and the bonds.", "properties": {}}, "caveats": ["The potential feels no long-range field, and it sets where the ions near the interface end up, and so the interface's dipole. Melting eight pairs again in r²SCAN moved their mean barriers by up to 0.7 eV, and the standard errors leave that out.", "A stack has a gap if r²SCAN gives it over 0.3 eV at its one k-point. The others are averaged in, and the mean is unsound if they are the majority.", "By our own rule, a cell is partly crystallised if its cations' strongest Bragg peak is over half a perfect crystal's. Glassy ones have 0.15 to 0.4 of it, and some lie between.", "The hybrid's gaps of these glasses can miss those of real films by about 2 eV either way. Silica's is 9.9 eV against a measured 8.9 (Afanas'ev and Stesmans, 2000)."], "this_stack": {"electron_barrier_ev": 2.135, "hole_barrier_ev": 3.3, "r2scan_gap_at_one_k_point_ev": 1.777}, "mean_of_all_stacks": {"electron_barrier_ev": 2.061, "hole_barrier_ev": 3.374, "percent_with_a_gap": 100.0}, "partly_crystallised": false, "strongest_bragg_peak_of_the_cations": 0.319, "mean_atom_of_the_channel_faces": {"bonds_to_insulator_anions": 2.0, "bonds_to_insulator_cations": 0.5, "bonds_along_the_face": 0.0, "share_with_under_four_bonds": 0.062}, "largest_force_left_ev_angstrom": 0.11, "quench_ps": 13.8, "structure_from_learned_potential": {"lattice_angstrom": [[11.115, 0.0, 0.0], [0.0, 11.115, 0.0], [0.0, 0.0, 30.632]], "sites_fractional": [["Ga", 0.9982, 0.002, 0.4544], ["Ga", 0.2817, 0.2773, 0.4469], ["Ga", 0.9851, 0.4777, 0.4551], ["Ga", 0.2743, 0.7822, 0.4572], ["Ga", 0.5008, 0.0042, 0.4531], ["Ga", 0.7602, 0.2911, 0.4594], ["Ga", 0.5006, 0.4869, 0.4546], ["Ga", 0.7901, 0.8006, 0.4492], ["P", 0.1277, 0.3806, 0.4088], ["As", 0.3827, 0.1276, 0.4051], ["P", 0.1307, 0.8825, 0.4107], ["As", 0.3758, 0.6289, 0.4129], ["P", 0.6344, 0.3854, 0.4064], ["As", 0.876, 0.141, 0.4126], ["P", 0.6327, 0.8866, 0.41], ["As", 0.88, 0.6306, 0.4116], ["Ga", 0.0077, 0.2518, 0.3638], ["Ga", 0.2466, 0.0024, 0.3623], ["Ga", 0.012, 0.7538, 0.364], ["Ga", 0.2489, 0.5091, 0.3641], ["Ga", 0.5157, 0.2572, 0.3625], ["Ga", 0.7543, 0.0131, 0.3638], ["Ga", 0.5043, 0.7483, 0.3651], ["Ga", 0.7484, 0.5076, 0.3623], ["P", 0.125, 0.125, 0.3175], ["As", 0.375, 0.375, 0.3175], ["P", 0.125, 0.625, 0.3175], ["As", 0.375, 0.875, 0.3175], ["P", 0.625, 0.125, 0.3175], ["As", 0.875, 0.375, 0.3175], ["P", 0.625, 0.625, 0.3175], ["As", 0.875, 0.875, 0.3175], ["Ga", 0.0044, 0.0, 0.2721], ["Ga", 0.2456, 0.25, 0.2721], ["Ga", 0.0044, 0.5, 0.2721], ["Ga", 0.2456, 0.75, 0.2721], ["Ga", 0.5044, 0.0, 0.2721], ["Ga", 0.7456, 0.25, 0.2721], ["Ga", 0.5044, 0.5, 0.2721], ["Ga", 0.7456, 0.75, 0.2721], ["P", 0.125, 0.375, 0.2268], ["As", 0.375, 0.125, 0.2268], ["P", 0.125, 0.875, 0.2268], ["As", 0.375, 0.625, 0.2268], ["P", 0.625, 0.375, 0.2268], ["As", 0.875, 0.125, 0.2268], ["P", 0.625, 0.875, 0.2268], ["As", 0.875, 0.625, 0.2268], ["Ga", 0.0044, 0.25, 0.1814], ["Ga", 0.2456, 0.0, 0.1814], ["Ga", 0.0044, 0.75, 0.1814], ["Ga", 0.2456, 0.5, 0.1814], ["Ga", 0.5044, 0.25, 0.1814], ["Ga", 0.7456, 0.0, 0.1814], ["Ga", 0.5044, 0.75, 0.1814], ["Ga", 0.7456, 0.5, 0.1814], ["P", 0.125, 0.125, 0.1361], ["As", 0.375, 0.375, 0.1361], ["P", 0.125, 0.625, 0.1361], ["As", 0.375, 0.875, 0.1361], ["P", 0.625, 0.125, 0.1361], ["As", 0.875, 0.375, 0.1361], ["P", 0.625, 0.625, 0.1361], ["As", 0.875, 0.875, 0.1361], ["Ga", 0.0065, 0.9935, 0.0901], ["Ga", 0.2432, 0.2507, 0.0896], ["Ga", 0.0048, 0.5001, 0.0905], ["Ga", 0.2461, 0.7482, 0.0895], ["Ga", 0.4996, 0.0037, 0.0915], ["Ga", 0.7488, 0.2457, 0.0898], ["Ga", 0.5062, 0.4996, 0.09], ["Ga", 0.7419, 0.7501, 0.09], ["P", 0.128, 0.3803, 0.0439], ["As", 0.37, 0.1225, 0.0433], ["P", 0.1122, 0.8602, 0.0423], ["As", 0.3814, 0.628, 0.0432], ["P", 0.6253, 0.3723, 0.0462], ["As", 0.8767, 0.1116, 0.0437], ["P", 0.6161, 0.8777, 0.0454], ["As", 0.8676, 0.6198, 0.0449], ["Ga", 0.9927, 0.2596, 0.0041], ["Ga", 0.2557, 0.9707, 0.0044], ["Ga", 0.99, 0.7237, 0.9927], ["Ga", 0.2332, 0.5292, 0.9984], ["Ga", 0.5014, 0.2561, 0.0003], ["Ga", 0.7158, 0.0146, 0.0002], ["Ga", 0.4866, 0.7731, 0.9963], ["Ga", 0.7693, 0.4679, 0.0007], ["O", 0.4146, 0.3537, 0.4736], ["Al", 0.549, 0.1061, 0.661], ["O", 0.8957, 0.3784, 0.8903], ["Al", 0.2537, 0.8529, 0.9255], ["O", 0.9882, 0.5965, 0.8936], ["Al", 0.6493, 0.6751, 0.8468], ["O", 0.0066, 0.9519, 0.704], ["O", 0.8858, 0.0718, 0.8208], ["O", 0.8583, 0.093, 0.6412], ["O", 0.5115, 0.0428, 0.9008], ["O", 0.2721, 0.0608, 0.8467], ["O", 0.5029, 0.0245, 0.7054], ["O", 0.0228, 0.5407, 0.5097], ["O", 0.6179, 0.4919, 0.7449], ["Al", 0.9449, 0.5415, 0.7341], ["O", 0.839, 0.3233, 0.6318], ["Al", 0.9617, 0.7954, 0.6871], ["Al", 0.6363, 0.8107, 0.5911], ["O", 0.8955, 0.7841, 0.9475], ["O", 0.4832, 0.2297, 0.8453], ["Al", 0.1796, 0.1146, 0.5319], ["Al", 0.1634, 0.6001, 0.5236], ["O", 0.2424, 0.4073, 0.5739], ["O", 0.0759, 0.7165, 0.6585], ["Al", 0.6832, 0.324, 0.6188], ["O", 0.2036, 0.8237, 0.7186], ["Al", 0.3896, 0.9156, 0.6223], ["Al", 0.9023, 0.2975, 0.7623], ["Al", 0.9312, 0.2032, 0.6052], ["O", 0.8628, 0.1627, 0.7395], ["Al", 0.7539, 0.5483, 0.6091], ["O", 0.388, 0.8257, 0.6704], ["O", 0.2341, 0.2403, 0.5027], ["O", 0.6446, 0.0795, 0.7923], ["O", 0.8438, 0.4462, 0.7696], ["O", 0.8151, 0.1561, 0.9118], ["Al", 0.3235, 0.7966, 0.7545], ["Al", 0.8336, 0.5389, 0.8943], ["Al", 0.7822, 0.0357, 0.7738], ["O", 0.0984, 0.9946, 0.7931], ["Al", 0.9632, 0.914, 0.819], ["O", 0.7821, 0.6927, 0.8862], ["O", 0.6045, 0.778, 0.6465], ["Al", 0.9112, 0.0809, 0.8763], ["Al", 0.1702, 0.1368, 0.9211], ["O", 0.2277, 0.2765, 0.8002], ["Al", 0.1169, 0.3802, 0.7689], ["O", 0.8728, 0.3883, 0.4891], ["O", 0.6169, 0.1424, 0.9784], ["O", 0.7173, 0.9633, 0.9405], ["O", 0.7491, 0.4871, 0.9413], ["O", 0.6679, 0.4804, 0.652], ["O", 0.4286, 0.6907, 0.7359], ["O", 0.265, 0.9751, 0.5412], ["O", 0.6373, 0.2802, 0.9085], ["O", 0.4364, 0.5503, 0.5735], ["O", 0.0178, 0.7623, 0.8319], ["Al", 0.1396, 0.97, 0.7343], ["O", 0.4828, 0.8668, 0.5761], ["O", 0.7669, 0.9822, 0.7166], ["O", 0.0065, 0.3166, 0.5688], ["Al", 0.7758, 0.7575, 0.7595], ["O", 0.6433, 0.34, 0.809], ["Al", 0.3401, 0.3271, 0.7645], ["O", 0.2912, 0.5451, 0.9417], ["O", 0.6232, 0.8267, 0.8666], ["Al", 0.2958, 0.9097, 0.8281], ["O", 0.1994, 0.7532, 0.5109], ["Al", 0.326, 0.3888, 0.9231], ["Al", 0.9726, 0.3749, 0.6652], ["Al", 0.7506, 0.0516, 0.5993], ["O", 0.1558, 0.6274, 0.5812], ["O", 0.7288, 0.6499, 0.797], ["Al", 0.1307, 0.1545, 0.8162], ["Al", 0.5788, 0.5466, 0.5514], ["O", 0.434, 0.4373, 0.881], ["O", 0.3072, 0.3131, 0.6442], ["O", 0.0166, 0.8672, 0.565], ["Al", 0.5188, 0.7624, 0.6938], ["O", 0.4007, 0.3543, 0.9723], ["Al", 0.2356, 0.7525, 0.6617], ["Al", 0.5654, 0.1925, 0.5375], ["O", 0.833, 0.8821, 0.7875], ["O", 0.2302, 0.3859, 0.7282], ["O", 0.1387, 0.7576, 0.9125], ["Al", 0.9803, 0.7639, 0.8929], ["Al", 0.5759, 0.3657, 0.8645], ["Al", 0.4145, 0.9346, 0.53], ["O", 0.6484, 0.9963, 0.6397], ["Al", 0.786, 0.3192, 0.9273], ["O", 0.8553, 0.3284, 0.9811], ["O", 0.0924, 0.6015, 0.9749], ["O", 0.5086, 0.0527, 0.513], ["O", 0.5878, 0.559, 0.4957], ["Al", 0.5827, 0.4157, 0.6933], ["O", 0.9112, 0.7027, 0.7338], ["Al", 0.1442, 0.3158, 0.6073], ["Al", 0.2952, 0.5471, 0.5959], ["O", 0.9065, 0.5455, 0.5889], ["Al", 0.032, 0.5874, 0.6265], ["O", 0.2444, 0.7688, 0.8032], ["O", 0.3809, 0.9324, 0.7787], ["Al", 0.325, 0.3729, 0.525], ["Al", 0.9018, 0.9493, 0.5428], ["Al", 0.6526, 0.1143, 0.9217], ["Al", 0.1279, 0.6567, 0.8157], ["Al", 0.1467, 0.5789, 0.9126], ["Al", 0.566, 0.2063, 0.7972], ["Al", 0.8881, 0.0613, 0.6946], ["O", 0.2443, 0.0811, 0.7281], ["O", 0.5697, 0.7812, 0.9437], ["O", 0.6574, 0.2277, 0.4956], ["O", 0.3488, 0.8516, 0.9729], ["O", 0.1088, 0.4498, 0.6417], ["Al", 0.5107, 0.8801, 0.8995], ["Al", 0.3504, 0.2104, 0.6039], ["Al", 0.7077, 0.4853, 0.7948], ["O", 0.0645, 0.1645, 0.8743], ["Al", 0.3762, 0.541, 0.8426], ["O", 0.6516, 0.1825, 0.5877], ["Al", 0.7098, 0.8802, 0.6773], ["O", 0.6733, 0.6602, 0.5772], ["Al", 0.3952, 0.135, 0.8753], ["O", 0.5908, 0.266, 0.6663], ["O", 0.0441, 0.2368, 0.6458], ["O", 0.7467, 0.911, 0.5678], ["Al", 0.9357, 0.4387, 0.5435], ["O", 0.4339, 0.267, 0.5579], ["O", 0.0, 0.3707, 0.7237], ["O", 0.419, 0.0766, 0.6244], ["O", 0.204, 0.1727, 0.5848], ["O", 0.3789, 0.4632, 0.7911], ["O", 0.1602, 0.4081, 0.9048], ["O", 0.8753, 0.0984, 0.5634], ["O", 0.4463, 0.2121, 0.7582], ["O", 0.9242, 0.5323, 0.6746], ["O", 0.9542, 0.9279, 0.8796], ["O", 0.0782, 0.5425, 0.7762], ["O", 0.5005, 0.6277, 0.823], ["Al", 0.0364, 0.3184, 0.9011], ["O", 0.1975, 0.997, 0.9438], ["O", 0.0639, 0.2243, 0.9504], ["O", 0.8391, 0.8178, 0.655], ["Al", 0.1669, 0.8463, 0.5603], ["O", 0.2256, 0.5861, 0.8548], ["O", 0.3028, 0.2174, 0.9111], ["Al", 0.4747, 0.5515, 0.7582], ["O", 0.3577, 0.8597, 0.881], ["O", 0.6902, 0.5036, 0.8576], ["Al", 0.3944, 0.0626, 0.7417], ["O", 0.6522, 0.7859, 0.7242], ["O", 0.4062, 0.8731, 0.4768], ["O", 0.2932, 0.5922, 0.6531], ["O", 0.6828, 0.4321, 0.5733], ["Al", 0.7338, 0.8085, 0.9229], ["O", 0.0181, 0.2757, 0.7994], ["O", 0.2703, 0.5107, 0.5005], ["O", 0.2467, 0.8453, 0.6116], ["O", 0.8773, 0.9013, 0.4843], ["O", 0.054, 0.0543, 0.506], ["Al", 0.2887, 0.4394, 0.6782], ["O", 0.4336, 0.4548, 0.7062]]}, "structure_after_r2scan": {"lattice_angstrom": [[11.115, 0.0, 0.0], [0.0, 11.115, 0.0], [0.0, 0.0, 30.632]], "sites_fractional": [["Ga", 0.9899, 0.0022, 0.4547], ["Ga", 0.2755, 0.2591, 0.4431], ["Ga", 0.9878, 0.478, 0.4542], ["Ga", 0.2692, 0.7798, 0.458], ["Ga", 0.4986, 0.9977, 0.4536], ["Ga", 0.745, 0.305, 0.4599], ["Ga", 0.4529, 0.4944, 0.4618], ["Ga", 0.7878, 0.7958, 0.4491], ["P", 0.1261, 0.3757, 0.4077], ["As", 0.3854, 0.1175, 0.4026], ["P", 0.1261, 0.8833, 0.4119], ["As", 0.3686, 0.6344, 0.41], ["P", 0.6178, 0.3966, 0.4089], ["As", 0.8695, 0.145, 0.414], ["P", 0.6327, 0.8843, 0.4097], ["As", 0.8798, 0.6286, 0.411], ["Ga", 0.0035, 0.2481, 0.3635], ["Ga", 0.2432, 0.998, 0.362], ["Ga", 0.0112, 0.7536, 0.3642], ["Ga", 0.2464, 0.5063, 0.3633], ["Ga", 0.5174, 0.2588, 0.3635], ["Ga", 0.7543, 0.0136, 0.3642], ["Ga", 0.5061, 0.7493, 0.3645], ["Ga", 0.7437, 0.5026, 0.3634], ["P", 0.125, 0.125, 0.3175], ["As", 0.375, 0.375, 0.3175], ["P", 0.125, 0.625, 0.3175], ["As", 0.375, 0.875, 0.3175], ["P", 0.625, 0.125, 0.3175], ["As", 0.875, 0.375, 0.3175], ["P", 0.625, 0.625, 0.3175], ["As", 0.875, 0.875, 0.3175], ["Ga", 0.0044, 0.0, 0.2721], ["Ga", 0.2456, 0.25, 0.2721], ["Ga", 0.0044, 0.5, 0.2721], ["Ga", 0.2456, 0.75, 0.2721], ["Ga", 0.5044, 0.0, 0.2721], ["Ga", 0.7456, 0.25, 0.2721], ["Ga", 0.5044, 0.5, 0.2721], ["Ga", 0.7456, 0.75, 0.2721], ["P", 0.125, 0.375, 0.2268], ["As", 0.375, 0.125, 0.2268], ["P", 0.125, 0.875, 0.2268], ["As", 0.375, 0.625, 0.2268], ["P", 0.625, 0.375, 0.2268], ["As", 0.875, 0.125, 0.2268], ["P", 0.625, 0.875, 0.2268], ["As", 0.875, 0.625, 0.2268], ["Ga", 0.0044, 0.25, 0.1814], ["Ga", 0.2456, 0.0, 0.1814], ["Ga", 0.0044, 0.75, 0.1814], ["Ga", 0.2456, 0.5, 0.1814], ["Ga", 0.5044, 0.25, 0.1814], ["Ga", 0.7456, 0.0, 0.1814], ["Ga", 0.5044, 0.75, 0.1814], ["Ga", 0.7456, 0.5, 0.1814], ["P", 0.125, 0.125, 0.1361], ["As", 0.375, 0.375, 0.1361], ["P", 0.125, 0.625, 0.1361], ["As", 0.375, 0.875, 0.1361], ["P", 0.625, 0.125, 0.1361], ["As", 0.875, 0.375, 0.1361], ["P", 0.625, 0.625, 0.1361], ["As", 0.875, 0.875, 0.1361], ["Ga", 0.0074, 0.9926, 0.0902], ["Ga", 0.244, 0.249, 0.0897], ["Ga", 0.0054, 0.4999, 0.0904], ["Ga", 0.247, 0.7471, 0.0895], ["Ga", 0.5006, 0.0026, 0.0914], ["Ga", 0.7494, 0.2443, 0.0899], ["Ga", 0.5067, 0.4989, 0.0903], ["Ga", 0.7431, 0.7487, 0.0903], ["P", 0.1286, 0.3787, 0.044], ["As", 0.3704, 0.1201, 0.043], ["P", 0.1128, 0.8577, 0.0424], ["As", 0.3815, 0.6254, 0.0432], ["P", 0.6249, 0.3704, 0.0464], ["As", 0.8762, 0.1092, 0.0436], ["P", 0.6172, 0.8752, 0.0457], ["As", 0.8675, 0.6183, 0.0447], ["Ga", 0.9926, 0.2572, 0.0046], ["Ga", 0.257, 0.9674, 0.0045], ["Ga", 0.9925, 0.7211, 0.9925], ["Ga", 0.2335, 0.5257, 0.9985], ["Ga", 0.5021, 0.2527, 0.0003], ["Ga", 0.7165, 0.0113, 0.0001], ["Ga", 0.4878, 0.7695, 0.9966], ["Ga", 0.7689, 0.4653, 0.0011], ["O", 0.4111, 0.3302, 0.4695], ["Al", 0.5493, 0.106, 0.6602], ["O", 0.8975, 0.3746, 0.8907], ["Al", 0.2553, 0.8492, 0.9258], ["O", 0.99, 0.5923, 0.8942], ["Al", 0.6543, 0.6714, 0.8469], ["O", 0.0033, 0.9492, 0.7052], ["O", 0.8821, 0.0654, 0.8215], ["O", 0.8511, 0.0921, 0.6428], ["O", 0.5122, 0.0394, 0.9009], ["O", 0.2753, 0.0555, 0.8457], ["O", 0.4976, 0.0281, 0.7044], ["O", 0.0416, 0.5247, 0.5092], ["O", 0.626, 0.4871, 0.7479], ["Al", 0.951, 0.5366, 0.7335], ["O", 0.8379, 0.3217, 0.6312], ["Al", 0.9607, 0.7932, 0.6876], ["Al", 0.6304, 0.8063, 0.5909], ["O", 0.8959, 0.7804, 0.9476], ["O", 0.4836, 0.2283, 0.8464], ["Al", 0.1761, 0.0993, 0.5322], ["Al", 0.1858, 0.5749, 0.5263], ["O", 0.2216, 0.4119, 0.5626], ["O", 0.072, 0.7166, 0.6574], ["Al", 0.6814, 0.32, 0.6198], ["O", 0.2013, 0.8215, 0.719], ["Al", 0.3865, 0.9145, 0.6245], ["Al", 0.9064, 0.2903, 0.7601], ["Al", 0.9227, 0.198, 0.6049], ["O", 0.8555, 0.1571, 0.7396], ["Al", 0.7453, 0.5458, 0.6068], ["O", 0.3887, 0.8196, 0.6723], ["O", 0.2278, 0.2219, 0.4997], ["O", 0.6407, 0.0689, 0.7946], ["O", 0.8515, 0.4394, 0.7691], ["O", 0.8165, 0.1523, 0.9122], ["Al", 0.3257, 0.794, 0.7533], ["Al", 0.8363, 0.5353, 0.895], ["Al", 0.7786, 0.0279, 0.7753], ["O", 0.0956, 0.9894, 0.7939], ["Al", 0.9627, 0.9082, 0.8193], ["O", 0.7854, 0.6893, 0.8862], ["O", 0.6036, 0.77, 0.6465], ["Al", 0.9117, 0.0762, 0.8765], ["Al", 0.1703, 0.1336, 0.922], ["O", 0.229, 0.2753, 0.804], ["Al", 0.121, 0.3714, 0.768], ["O", 0.864, 0.402, 0.4875], ["O", 0.6182, 0.1386, 0.9789], ["O", 0.7175, 0.9597, 0.9404], ["O", 0.7511, 0.4845, 0.9417], ["O", 0.6757, 0.4823, 0.654], ["O", 0.4298, 0.6841, 0.7374], ["O", 0.2583, 0.9626, 0.5421], ["O", 0.6388, 0.2773, 0.9096], ["O", 0.4205, 0.5471, 0.5817], ["O", 0.0193, 0.7562, 0.8317], ["Al", 0.1367, 0.9669, 0.7357], ["O", 0.4783, 0.8669, 0.5778], ["O", 0.7601, 0.9742, 0.7181], ["O", 0.9902, 0.3086, 0.5638], ["Al", 0.7774, 0.7502, 0.7595], ["O", 0.6505, 0.332, 0.8108], ["Al", 0.3444, 0.3209, 0.77], ["O", 0.2929, 0.5437, 0.942], ["O", 0.6246, 0.8212, 0.8669], ["Al", 0.3016, 0.9036, 0.8281], ["O", 0.2085, 0.7333, 0.5119], ["Al", 0.3271, 0.3869, 0.9235], ["Al", 0.9758, 0.3728, 0.6624], ["Al", 0.7478, 0.0412, 0.5998], ["O", 0.1599, 0.6299, 0.5822], ["O", 0.7361, 0.6432, 0.798], ["Al", 0.1343, 0.1475, 0.8166], ["Al", 0.5573, 0.5402, 0.5555], ["O", 0.4371, 0.436, 0.8818], ["O", 0.3173, 0.3479, 0.6362], ["O", 0.0154, 0.8508, 0.5643], ["Al", 0.5181, 0.7472, 0.6933], ["O", 0.4009, 0.3508, 0.9725], ["Al", 0.2324, 0.7481, 0.663], ["Al", 0.5643, 0.1877, 0.5379], ["O", 0.8331, 0.8749, 0.7878], ["O", 0.2412, 0.3716, 0.7291], ["O", 0.1395, 0.7542, 0.9131], ["Al", 0.9811, 0.7594, 0.893], ["Al", 0.5784, 0.3622, 0.8655], ["Al", 0.4091, 0.9302, 0.5309], ["O", 0.6437, 0.9895, 0.6404], ["Al", 0.7878, 0.3157, 0.9279], ["O", 0.8542, 0.3252, 0.9821], ["O", 0.0925, 0.5967, 0.975], ["O", 0.503, 0.05, 0.5135], ["O", 0.5617, 0.548, 0.4998], ["Al", 0.5936, 0.4169, 0.6955], ["O", 0.9135, 0.6973, 0.7337], ["Al", 0.1256, 0.3159, 0.597], ["Al", 0.281, 0.5185, 0.6041], ["O", 0.8982, 0.5458, 0.5861], ["Al", 0.0249, 0.5903, 0.6244], ["O", 0.2474, 0.7651, 0.8026], ["O", 0.3842, 0.928, 0.7783], ["Al", 0.3219, 0.3504, 0.5207], ["Al", 0.9078, 0.9433, 0.5421], ["Al", 0.6533, 0.1111, 0.922], ["Al", 0.1315, 0.6528, 0.8152], ["Al", 0.1483, 0.5764, 0.9131], ["Al", 0.5698, 0.2001, 0.7993], ["Al", 0.8802, 0.0533, 0.6956], ["O", 0.2419, 0.0792, 0.7313], ["O", 0.5719, 0.7769, 0.9441], ["O", 0.664, 0.2229, 0.4986], ["O", 0.3503, 0.8492, 0.9732], ["O", 0.0989, 0.4484, 0.6311], ["Al", 0.5133, 0.8764, 0.9001], ["Al", 0.3485, 0.2159, 0.6041], ["Al", 0.7174, 0.4774, 0.7966], ["O", 0.0657, 0.1605, 0.8744], ["Al", 0.3788, 0.5394, 0.8437], ["O", 0.6467, 0.1762, 0.5896], ["Al", 0.7051, 0.8728, 0.678], ["O", 0.6606, 0.6549, 0.5763], ["Al", 0.3953, 0.1314, 0.8756], ["O", 0.5931, 0.2665, 0.6677], ["O", 0.045, 0.236, 0.6407], ["O", 0.7433, 0.9029, 0.5681], ["Al", 0.9324, 0.4401, 0.5406], ["O", 0.43, 0.2657, 0.5566], ["O", 0.0065, 0.3625, 0.7214], ["O", 0.4133, 0.0808, 0.6253], ["O", 0.2056, 0.1778, 0.5824], ["O", 0.3837, 0.46, 0.7926], ["O", 0.1619, 0.4056, 0.9054], ["O", 0.8731, 0.088, 0.5652], ["O", 0.4484, 0.2072, 0.7609], ["O", 0.9326, 0.5289, 0.6745], ["O", 0.9553, 0.9228, 0.8796], ["O", 0.0846, 0.5359, 0.775], ["O", 0.5056, 0.6229, 0.8228], ["Al", 0.0384, 0.3153, 0.9014], ["O", 0.1978, 0.993, 0.9439], ["O", 0.0642, 0.2221, 0.9507], ["O", 0.8377, 0.8176, 0.6561], ["Al", 0.1649, 0.8155, 0.5631], ["O", 0.2279, 0.5837, 0.855], ["O", 0.303, 0.2134, 0.9113], ["Al", 0.4846, 0.5513, 0.7625], ["O", 0.3603, 0.8543, 0.8812], ["O", 0.6935, 0.4992, 0.8583], ["Al", 0.3941, 0.0604, 0.7428], ["O", 0.6519, 0.7732, 0.7242], ["O", 0.4036, 0.8691, 0.4773], ["O", 0.2798, 0.5857, 0.6597], ["O", 0.666, 0.4272, 0.5757], ["Al", 0.7358, 0.8047, 0.9231], ["O", 0.0223, 0.2631, 0.7962], ["O", 0.297, 0.501, 0.4957], ["O", 0.2448, 0.8425, 0.6141], ["O", 0.8725, 0.8977, 0.484], ["O", 0.0437, 0.0433, 0.5086], ["Al", 0.3072, 0.4396, 0.6835], ["O", 0.4468, 0.4584, 0.7081]]}, "definitions": "The barrier for holes is the channel's valence edge less the insulator's, and that for electrons is the insulator's conduction edge less the channel's. By our own rule, the glass's valence edge passes over one filled level for every 20 anions, which in oxides usually puts it 0.2 to 0.7 eV under the highest, and with nitrogen can put it further. Its conduction edge passes over up to as many empty levels that are spread over fewer than ten atoms.", "run_times": ["r²SCAN and HSE06 on the channel's crystal in our DFT code (8 atoms): 49 s on 16 vCPUs (AMD EPYC).", "melt, quench and vibrations of the glass with PET-MAD, 6 runs (125 atoms): 1,840 to 2,189 s each on 4 vCPUs (Intel Xeon).", "r²SCAN relaxation of the glass in our DFT code, 6 runs (125 atoms): 111 to 282 s each on 16 vCPUs (AMD EPYC, Intel Xeon).", "levels of the glass in our DFT code, once with HSE06 and twice with dielectric-dependent PBE0, 6 runs (125 atoms): 141 to 354 s each on 16 vCPUs (AMD EPYC, Intel Xeon).", "melt and quench of the insulator on the channel with PET-MAD, 10 runs (250 atoms): 616 to 1,339 s each on 16 vCPUs (AMD EPYC, Intel Xeon).", "r²SCAN relaxation of the stack in our DFT code, 10 runs (250 atoms): 90 to 268 s each on 16 vCPUs (AMD EPYC)."]}